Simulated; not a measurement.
{"formula": "Sc2(CO3)3", "space_group": "I2_13", "property": "relaxed structure and formation energy", "method": {"name": "r²SCAN", "program": "dft", "known_error": "On oxides and halides in our tests, it missed measured formation enthalpies by 0.07 eV per atom and volumes by 1% on average. Its competing phases and elements may have used one too. Put on one zero, their energies agreed within 0.13 meV per atom in nine of ten, but about one magnetic run in fifty ended in another state."}, "notes": ["A learned potential took the relaxation's first steps, and DFT finished it. No distortion of lower symmetry was looked for, except any that an order of spins or orbitals brings, so the crystal may be unstable against one.", "The hull is built from a list of measured and predicted phases of these elements, in the same method. Most of those were relaxed by a learned potential and then loosely by DFT, which in a few left the potential's cell as it was.", "In our tests the cohesive energies of 22 transition metals missed by 0.4 eV per atom on average, and a compound carries its elements' errors in proportion.", "A label such as O1 counts that element's sites, in the structure's order.", "The formation energy is relative to hcp Sc (ferromagnetic in r²SCAN, unlike the real metal; the moments lower that metal by about 40 meV per Sc atom), graphite and O₂ molecules.", "Our list of phases has no other structure of this formula, so none was compared.", "The gap in r²SCAN is typically 20 to 30% too narrow, by our tests."], "values": {"formation_energy_eV_per_atom": -2.26, "energy_above_hull_meV_per_atom": 0, "cohesive_energy_eV_per_atom": 6.29, "band_gap_eV": 5.17, "gap_is_direct": true, "least_direct_gap_eV": 5.17, "density_g_per_cm3": 2.63, "volume_Å3_per_atom": 12.19, "magnetic_order": "none", "dimensions_of_bonding": 3, "is_polar": false, "nearest_neighbours_Å": {"C–O": 1.25, "Sc–O": 2.14}, "neighbours": {"Sc": "9 O (3 at 2.14, 3 at 2.25 and 3 at 2.62 Å)", "C": "3 O (1 at 1.25 and 2 at 1.29 Å)", "O1": "1 C at 1.25 Å and 2 Sc at 2.62 Å", "O2": "1 C at 1.29 Å and 2 Sc at 2.14 and 2.25 Å"}, "shortest_distances_of_other_pairs_Å": {"Sc–C": 2.75, "Sc–Sc": 3.74}, "lowest_mixture_of_other_formulas": [{"formula": "CO2", "space_group": "Pa-3", "share_of_atoms": 0.643, "formation_energy_eV_per_atom": -1.365, "structure_is_from": "the Materials Project"}, {"formula": "Sc2O3", "space_group": "Ia-3", "share_of_atoms": 0.357, "formation_energy_eV_per_atom": -3.857, "structure_is_from": "the Materials Project"}], "energy_above_that_mixture_meV_per_atom": -5}, "structure": {"cell": {"a": 8.806}, "sites": [["Sc", "8a", 0.0421, 0.0421, 0.0421], ["C", "12b", 0.3556, 0, 0.25], ["O", "12b", 0.498, 0, 0.25], ["O", "24c", 0.0173, 0.1249, 0.2824]], "relaxed_in": "r²SCAN", "before_relaxation": {"source": "a guess, made by putting other elements into another crystal's structure, and relaxing or resizing it with learned potentials", "space_group": "I2_13", "cell": {"a": 8.81}, "sites": [["Sc", "8a", 0.0416, 0.0416, 0.0416], ["C", "12b", 0.3558, 0, 0.25], ["O", "12b", 0.4979, 0, 0.25], ["O", "24c", 0.0178, 0.125, 0.2826]]}}, "notes_on_the_results": {"notes": ["Through its 9 O, Sc shares edges with 3 Sc and 3 C, and corners with 3 Sc and 3 C. Through its 3 O, C shares edges with 2 Sc, and corners with 2 Sc.", "The relaxed crystal is itself among the listed phases, one built by analogy.", "No moments survive from a start with parallel spins.", "The band gap is direct, at a point near k = (0.62, 0, 0). The valence bands are as high at a point near k = (0.76, 0, 0), to within 0.01 eV. Here k is in the reciprocal axes of the conventional cell."]}, "run_times": {"relaxation_and_ground_state": ["The learned potential PET-MAD, first guess at the structure, which DFT may not use (28 atoms): 13 s on 4 vCPUs (AMD EPYC).", "r²SCAN single point, 2 runs (28 atoms): 17 s (5×5×5 k-mesh) and 25 s (3×3×3 k-mesh, spin-polarised) on 4 vCPUs (AMD EPYC).", "r²SCAN relaxation (28 atoms, 3×3×3 k-mesh, 7 steps): 19 s on 4 vCPUs (AMD EPYC).", "r²SCAN single point with band energies, 2 runs (28 atoms, 3×3×3 k-mesh): 8 s (bands at 23 k-points) and 11 s (bands at 34 k-points) on 16 vCPUs (AMD EPYC).", "r²SCAN single point with band energies (28 atoms, 3×3×3 k-mesh, bands at 19 k-points): 21 s on 4 vCPUs (AMD EPYC).", "Together these used 11 vCPU-minutes."]}}